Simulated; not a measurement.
{"material": "amorphous Ta₃₉La₃₃Hf₂₈ oxide", "nominal_atomic_percent": {"Hf": 9.24, "La": 10.89, "O": 67.0, "Ta": 12.87}, "how_its_cells_were_made": "The learned potential PET-MAD-S 1.6 cooled 6 melts of about 101 atoms (starting temperature 4400 to 4500 K) at 97 to 99 K/ps, with its pressure corrected to DFT's, to 45% of their starting temperature, and then to 300 K in a few ps. VASP, in r²SCAN+rVV10 without spin, then relaxed each glass's atoms and volume at 0 K. Springs kept the hot anions from pairing. So fast a quench leaves more disorder than a real glass has, and the composition may really crystallise or unmix.", "cell": "Number 2 of 6. One cell's values scatter about the glass's.", "atoms_in_the_cell": {"Hf": 9, "La": 11, "O": 67, "Ta": 13}, "structure": {"method": "A learned potential's quench, last relaxed in r²SCAN+rVV10 by our DFT code.", "cubic_cell_side_angstrom": 11.434, "positions_angstrom": {"Hf": [[0.23, 11.0, 10.83], [3.95, 2.63, 7.24], [4.29, 2.28, 2.65], [7.51, 6.15, 0.19], [11.19, 6.1, 0.96], [0.67, 2.83, 5.58], [3.64, 5.19, 4.56], [6.49, 7.81, 8.98], [10.69, 0.13, 7.74]], "La": [[8.25, 9.21, 6.52], [3.29, 5.5, 0.11], [9.16, 3.73, 2.91], [11.23, 6.34, 5.66], [6.16, 3.38, 10.32], [8.1, 10.58, 10.33], [9.83, 2.7, 10.93], [0.75, 10.78, 3.77], [10.77, 7.93, 9.5], [5.51, 8.8, 1.69], [6.5, 3.94, 5.74]], "O": [[9.79, 11.04, 4.46], [4.86, 3.91, 3.53], [7.04, 11.26, 5.23], [4.51, 7.8, 9.11], [6.9, 8.18, 4.17], [10.09, 0.62, 9.71], [3.41, 3.12, 10.69], [3.88, 10.31, 0.68], [3.39, 7.7, 0.93], [1.43, 9.39, 10.54], [11.12, 3.99, 1.37], [9.59, 6.55, 11.22], [2.63, 2.99, 1.72], [7.06, 5.78, 9.51], [7.76, 5.25, 4.0], [0.81, 5.9, 10.64], [2.46, 9.31, 2.86], [0.55, 8.29, 4.21], [7.39, 7.22, 1.88], [6.97, 10.66, 1.12], [8.57, 3.66, 9.31], [3.56, 0.7, 3.72], [2.15, 1.68, 6.39], [0.62, 4.39, 6.85], [3.96, 4.37, 6.3], [10.27, 9.66, 7.92], [0.45, 3.43, 9.71], [3.36, 1.13, 8.69], [3.88, 7.17, 3.62], [7.11, 9.65, 8.59], [1.65, 5.53, 2.2], [10.14, 9.71, 10.94], [0.5, 1.87, 3.47], [5.13, 1.85, 5.72], [1.03, 0.33, 8.88], [8.2, 2.5, 4.75], [8.42, 4.95, 6.7], [0.84, 10.89, 6.37], [5.51, 6.01, 5.11], [1.84, 6.18, 4.68], [4.9, 9.67, 4.3], [5.56, 5.4, 0.2], [2.5, 9.47, 8.11], [8.16, 4.28, 0.67], [9.29, 7.56, 5.09], [3.96, 11.03, 6.36], [8.59, 7.37, 8.31], [10.57, 5.58, 8.58], [10.58, 1.64, 6.2], [5.99, 1.0, 3.14], [5.49, 2.25, 1.02], [6.16, 8.06, 6.79], [6.83, 8.15, 10.92], [2.85, 5.87, 9.08], [8.72, 1.63, 1.9], [3.59, 7.55, 6.34], [11.17, 4.2, 4.24], [9.89, 6.28, 2.64], [8.7, 0.24, 7.17], [5.65, 3.17, 8.09], [1.07, 6.99, 7.82], [2.39, 3.5, 8.35], [0.88, 10.69, 1.31], [7.49, 1.41, 10.98], [0.96, 1.47, 11.24], [0.78, 7.78, 1.48], [2.27, 3.59, 4.29]], "Ta": [[1.13, 3.51, 2.7], [8.71, 5.35, 8.44], [8.32, 6.92, 3.58], [1.12, 5.0, 8.7], [2.34, 9.36, 0.83], [2.07, 2.2, 9.85], [5.23, 7.87, 5.16], [8.72, 0.8, 5.36], [1.87, 7.46, 3.17], [5.06, 0.11, 4.79], [7.01, 1.06, 1.42], [2.39, 11.26, 7.38], [2.96, 7.65, 8.06]]}}, "density": {"method": "The volume that VASP's r²SCAN+rVV10 gave after the learned potential's quench.", "known_error": "It was 4% from the measured density (root mean square) in 45 oxide glasses and dense films.", "g_per_cm3": 7.29}, "thermal_conductivity": {"method": "Calculated by the harmonic theory of Allen and Feldman, in r²SCAN+rVV10 without spin, by our plane-wave PAW DFT code. That relaxed the cell's atoms again at its volume, to 0.003 eV/Å, and found its force constants by perturbation theory, at 500 eV and Γ. They were interpolated to 4×4×4 wavevectors, with the long-ranged forces of the Born charges. A mode's diffusivity sums its couplings to the others by the heat flux, and we gave that sum's delta function a Gaussian's standard deviation of 0.99 meV, which is four spacings of the lower half of the modes. The modes have Bose–Einstein statistics, and the structure is frozen at every temperature. Anharmonicity, the long free paths of sound waves, any electrons' heat and a film's interfaces are left out.", "known_error": "It usually reads low, and it failed its check on films. For about 55 bulk oxide glasses at room temperature, it gave a median 0.8 of the measured value, and 0.65 to 1.1 for eight in ten. About a quarter of those were measured as diffusivities, which we multiplied by our own heat capacities. For 19 oxide and nitride films the median was 0.8 too, but that range was 0.5 to 1.6, and it predicted the changes between one laboratory's films no better than assuming none. In–Zn and In–Ga–Zn oxides read 0.45 to 0.75, and no oxide of Hf or Zr could be checked. Other temperatures are nearly unchecked, and the cold values can be much lower still, as Si₃N₄'s was at 100 K.", "at_300_k_w_per_m_k": 0.651, "along_x_y_and_z_at_300_k_w_per_m_k": [0.679, 0.642, 0.631], "by_temperature_w_per_m_k": {"100 K": 0.348, "150 K": 0.461, "200 K": 0.546, "250 K": 0.607, "300 K": 0.651, "400 K": 0.706, "500 K": 0.737, "600 K": 0.756}}, "dielectric_response": {"method": "Perturbation theory in r²SCAN+rVV10 by our DFT code, on a shifted 2×2×2 mesh, with the ions' part from the harmonic modes at Γ. One soft mode can dominate that part in a cell.", "known_error": "These weren't themselves checked against measurements. In 356 oxide cells both constants were a median 2% above those of a method in VASP, whose static constant erred by about 25% against measured oxides. That one was 1.6 to 1.8 times too high for five of nine films with much La or Zr, and only 0.4 to 0.6 of the four highest measured constants, those of Nb₂O₅, SrTa₂O₆, LaLuO₃ and a bismuth borate.", "electronic_dielectric_constant": 4.05, "static_dielectric_constant": 20.6, "mean_born_charges_e": {"Hf": 4.84, "La": 4.31, "O": -2.45, "Ta": 5.61}}, "run_times": ["r²SCAN+rVV10 relaxation, perturbation theory with a field and Allen–Feldman sums in our DFT code (100 atoms): 866 s on 16 vCPUs (AMD EPYC)."]}